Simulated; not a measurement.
{"formula": "RbIn2NpCl6", "space_group": "R3", "property": "orbital make-up of the electronic states", "method": {"name": "r²SCAN+U (U = 1 eV on Np), with Löwdin's projections of the states", "program": "dft", "known_error": "We haven't tested it with a U on an f shell, and without a U another choice of orbitals often changes a share by 10 to 60% of itself, and typically moves a centre by 0.1 eV, or by 0.3 for an early metal's d and 0.7 for a metal's p."}, "notes": ["The DFT code projects the states on free atoms' orbitals, made orthogonal by Löwdin's method, and our own script averages over energy, so counts and shares are approximate.", "A shell's centre is the mean energy of the middle 80% of its filled states, over all its element's atoms, and its marks are the means around their 10% and 90% points. Its count includes its share of the bonds, so a formally empty shell has one too.", "Energies are from the valence-band top, and states are counted down to −12 eV, or −17 for Rb 4p, In 5s, In 5p, Np 6d and Cl 3p. A shell may have gaps between its marks, so its centre is a mean and needn't be a level. Weight in a distant band can pull a mark far out, and the centre too.", "The U lowers the filled states of the shell that it acts on and raises the empty ones, so these figures depend on its size.", "In reality the 5f states of Np are much changed by spin–orbit coupling and by correlation, which are left out, so their figures are only a rough guide.", "The shares of the highest filled and the lowest empty state are means over any states that are degenerate with them. Those within 0.3 eV can differ, since a flatter band nearby can outweigh that state.", "The rest of the states lies in shells that aren't named, such as most elements' outer s, or in no orbital, as between the atoms. Most metals' empty p shells aren't projected on, so their neighbours' counts and shares take in part of that weight.", "The d shell of Np is wide enough to take in part of the neighbours' states, so its weight in the filled states can be too high.", "These states are calculated without spin–orbit coupling, which would split In 5p and Rb 4p.", "The remaining notes are on the crystal's structure and ground state.", "The ground state's moments on neptunium are the spins alone, without the orbital moments that spin–orbit coupling brings. The real moments on neptunium, and their order, may be quite different, or they may vanish.", "r²SCAN+U can choose the wrong magnetic order, or give one to a crystal that really has none."], "caution": "The crystal's structure or ground state is in some doubt; see the notes after the results.", "values": {"filled_shells": {"Rb 4p": {"electrons_per_atom": 6.0, "centre_eV": -10.46, "lower_mark_eV": -10.5, "upper_mark_eV": -10.4}, "In 5s": {"electrons_per_atom": 1.9, "centre_eV": -2.56, "lower_mark_eV": -5.0, "upper_mark_eV": -0.9}, "In 5p": {"electrons_per_atom": 0.7, "centre_eV": null, "lower_mark_eV": null, "upper_mark_eV": -1.9}, "Np 6d": {"electrons_per_atom": 1.6, "centre_eV": null, "lower_mark_eV": null, "upper_mark_eV": -2.8}, "Np 5f": {"electrons_per_atom": 4.2, "centre_eV": -0.26, "lower_mark_eV": -1.9, "upper_mark_eV": 0.0}, "Cl 3p": {"electrons_per_atom": 5.5, "centre_eV": -3.12, "lower_mark_eV": -4.2, "upper_mark_eV": -2.2}}, "shares_within_0.3_eV_of_the_valence_band_top_percent": {"Np 5f": 90, "Cl 3p": 8, "In 5s": 1, "the rest": 1}, "shares_within_0.3_eV_of_the_conduction_band_bottom_percent": {"Np 5f": 93, "Cl 3p": 2, "In 5p": 2, "Np 6d": 1, "the rest": 2}, "shares_of_the_highest_filled_state_percent": {"Np 5f": 81, "Cl 3p": 14, "In 5s": 4, "In 5p": 1, "the rest": 1}, "shares_of_the_lowest_empty_state_percent": {"Np 5f": 90, "In 5p": 6, "Cl 3p": 1, "Np 6d": 1, "the rest": 2}, "other_spins_edge_below_the_valence_band_top_eV": 0.79, "other_spins_edge_above_the_conduction_band_bottom_eV": 0.36, "top_and_bottom_have_opposite_spins": false}, "structure": {"cell": {"a": 8, "c": 19.24}, "sites": [["Rb", "3a", 0, 0, 0], ["In", "3a", 0, 0, 0.2207], ["In", "3a", 0, 0, 0.7291], ["Np", "3a", 0, 0, 0.517], ["Cl", "9b", 0.0763, 0.3411, 0.1135], ["Cl", "9b", 0.079, 0.6737, 0.2816]], "relaxed_in": "r²SCAN+U (U = 1 eV on Np)", "starting_structure": "a calculated one from the Alexandria database"}, "ground_state": {"method": "r²SCAN+U", "program": "dft", "energy_above_hull_meV_per_atom": 60, "magnetic_order": "ferromagnetic", "kind_of_order_is_decided_in_this_method": false}, "notes_on_the_results": {"notes": ["Part of In 5p lies far down, among the s bands, which pull its lower mark down to −15.2 eV, and can pull its centre too, which comes out at −4.96 eV, so neither is given as a value.", "Part of Np 6d lies far down, among the s bands, which pull its lower mark down to −15.3 eV, and can pull its centre too, which comes out at −5.64 eV, so neither is given as a value.", "The highest energy at which Rb 4p holds most of the states is −10.41 eV, and the next band begins 5.25 eV above that.", "The remaining notes are on the crystal's structure and ground state.", "The magnetic order is undecided, since the lowest states are too close to rank with confidence. The spins lie 7.9 Å or more apart and hardly couple, so they would be paramagnetic at all but the lowest temperatures.", "The electrons with a U may settle in several states, and this is the lowest that a search found in this cell."]}, "run_times": {"this_property": ["r²SCAN+U single point with density of states (10 atoms, 4×4×4 k-mesh, 9×9×9 k-mesh for the density of states, spin-polarised): 61 s on 16 vCPUs (Intel Xeon)."]}}